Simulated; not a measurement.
{"formula": "LaLuS3", "space_group": "Cmcm", "property": "refractive index and optical absorption", "method": {"name": "r²SCAN by independent particles, moved to HSE06's gap, without excitons, local fields, phonons or spin–orbit coupling", "program": "dft", "known_error": "In our tests on 54 crystals with direct gaps over 1.2 eV, it missed the refractive index measured below the gap by 3% on average, while Abbe numbers were about a quarter too high, and absorption near the edge was often only half the measured."}, "notes": ["r²SCAN misplaces the f levels of La, so the transitions from or to them are unreliable.", "The onsets share the error of HSE06's gap. In our tests on 150 semiconductors to which it gave 1 to 4 eV, HSE06 missed the measured gap by 0.3 eV on average, and was up to about 1 eV too narrow in ionic ones.", "Coordinates of k are in the reciprocal axes of the conventional cell."], "caution": "Some of these results are doubtful; see the notes after them.", "values": {"refractive_index_at_long_wavelengths": 2.54, "electronic_permittivity": 6.43, "refractive_index_at_589_nm": 2.71, "refractive_index_at_589_nm_by_polarisation": {"along a": 2.76, "along b": 2.69, "along c": 2.68}, "birefringence_at_long_wavelengths": 0.065, "birefringence_at_589_nm": 0.086, "abbe_number": null, "onset_of_direct_absorption_at_1_per_μm_eV": 2.67, "onset_above_band_gap_eV": 1.13, "onset_of_direct_absorption_at_10_per_μm_eV": 3.6, "direct_absorption_at_589_nm_per_μm": 0.027, "efficiency_of_an_ideal_solar_cell_0.5_μm_thick_by_direct_absorption_percent": 6.0}, "structure": {"cell": {"a": 3.921, "b": 12.634, "c": 9.545}, "sites": [["La", "4c", 0, 0.254, 0.25], ["Lu", "4a", 0, 0, 0], ["S", "4c", 0, 0.917, 0.25], ["S", "8f", 0, 0.3602, 0.5612]], "relaxed_in": "r²SCAN", "starting_structure": "a calculated one from the Open Quantum Materials Database"}, "ground_state": {"method": "r²SCAN", "program": "dft", "energy_above_hull_meV_per_atom": 0, "magnetic_order": "none"}, "notes_on_the_results": {"notes": ["Every transition is moved up by 0.50 eV, which makes the least direct gap 2.04 eV, as in HSE06. The band gap in HSE06 is 1.54 eV, and without phonons nothing is absorbed between the two.", "The transition across r²SCAN's least direct gap, at a point near k = (0, 0.71, 0), is forbidden or nearly so: its Kane energy 2|p|²/m is under 0.01 eV. The first transition at that point whose mean Kane energy is 1 eV or more lies 1.43 eV higher.", "Direct absorption that is under 1 per μm, but can still matter in a thick piece, begins at the least direct gap of 2.04 eV.", "The polarisations' onsets lie close together: their spread, from where one reaches 1 per μm to where all do, is 0.04 eV.", "Up to 9 eV, the mean ε₂, smoothed by 0.1 eV, has a peak of 9.9 at 5.8 eV.", "Light of 589 nm lies above the direct gap, so the index there is the real part of a complex one, which we haven't tested and which can change fast with the wavelength. The mean index rises by 0.1803 from 656 to 486 nm, for an Abbe number of 9.5, which doesn't count, since the crystal absorbs at or near those wavelengths.", "Sunlight (AM1.5G) offers 27.6 mA/cm² above the band gap of 1.54 eV, of which a film 500 nm thick on a mirror, with no reflection at its front, absorbs 5.4 by direct transitions. With only the radiative loss of a perfect absorber with that gap, a film's efficiency would be 6.0%. With so indirect a gap a real film also absorbs with a phonon's help, as silicon does, and could be far more efficient.", "The remaining notes are on the crystal's structure and ground state.", "At its size, the gap in r²SCAN is typically 20 to 40% too narrow, by our tests, and can be under half the real one."]}, "run_times": {"this_property": ["HSE06 single point with band energies (10 atoms, 96 k-points, bands at 1 k-point): 21 s on 16 vCPUs (AMD EPYC).", "r²SCAN single point with independent-particle optics (10 atoms, 80 k-points, 40-point k-mesh for the optics, 133 bands, k·p interpolation between the k-points): 82 s on 4 vCPUs (Intel Xeon).", "r²SCAN single point with independent-particle optics (10 atoms, 80 k-points, 1 k-point for the optics, 52 empty bands): 16 s on 4 vCPUs (AMD EPYC).", "Together these used 12 vCPU-minutes."]}}